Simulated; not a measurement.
{"formula": "Mg2NiNb2O8", "space_group": "C2/c", "property": "effective masses", "method": {"name": "r²SCAN+U without spin–orbit coupling or phonons, as the bare bands' conductivity masses, averaged over each edge's carriers at 300 K", "program": "The DFT code and BoltzTraP2 26.3.1"}, "notes": ["A carrier's mass is the harmonic mean over directions.", "The distance to the next band is the least at one k-point, among the states within 0.1 eV of the edge.", "A density-of-states mass is that of one band with both spins which would hold as many carriers.", "The moments are held in their order, which a real crystal may have lost at 300 K. Another order, even of nearly the same energy, can halve or double a heavy mass.", "These masses can depend strongly on the U, and with the same U two codes differed by a quarter in one of our tests. Real carriers in such a crystal may hop as small polarons, which are left out.", "Coordinates of k are in the reciprocal axes of the conventional cell.", "The remaining notes are on the crystal's structure and ground state.", "In our tests on oxides of divalent Mn or Ni, the gap in r²SCAN with a U was mostly too narrow, by up to 1.8 eV.", "r²SCAN+U can choose the wrong magnetic order, or give one to a crystal that really has none."], "caution": "Some of these results are doubtful; see the notes after them.", "structure": {"cell": {"a": 18.766, "b": 5.921, "c": 5.117, "beta": 90.69}, "sites": [["Mg", "8f", 0.2292, 0.1409, 0.253], ["Ni", "4e", 0, 0.1454, 0.25], ["Nb", "8f", 0.1141, 0.3297, 0.7551], ["O", "8f", 0.0581, 0.121, 0.9155], ["O", "8f", 0.0692, 0.3878, 0.4162], ["O", "8f", 0.1868, 0.3964, 0.0415], ["O", "8f", 0.19, 0.145, 0.6142]], "relaxed_in": "r²SCAN+U (U = 2.4 eV on Ni)", "starting_structure": "a calculated one from the Materials Project"}, "values": {"electron_mass_mₑ": 5.0, "electron_masses_by_direction_mₑ": {"at 7° from the normal to the ab plane": 3.3, "at 7° from a": 6.4, "along b": 6.9}, "electron_density_of_states_mass_mₑ": 7.6, "effective_density_of_conduction_states_at_300_K_per_cm3": 5.3e+20, "conduction_bottom_at": "Γ", "distance_to_the_next_conduction_band_of_its_spin_eV": 0.0, "distance_to_the_conduction_bottom_of_the_other_spin_eV": 0.33, "hole_mass_mₑ": 3.0, "hole_masses_by_direction_mₑ": {"along c": 1.6, "along b": 4.1, "along a": 9.4}, "hole_density_of_states_mass_mₑ": 2.8, "effective_density_of_valence_states_at_300_K_per_cm3": 1.2e+20, "valence_top_at": "near k = (0.17, 0, 0.3)", "distance_to_the_next_valence_band_of_its_spin_eV": 0.1, "distance_to_the_valence_top_of_the_other_spin_eV": 0.38}, "ground_state": {"method": "r²SCAN+U", "program": "dft", "energy_above_hull_meV_per_atom": 26, "magnetic_order": "ferromagnetic", "kind_of_order_is_decided_in_this_method": false}, "notes_on_the_results": {"notes": ["HSE06 puts the conduction bottom near k = (0.23, 0.22, 0.43), so the electrons' masses may differ from these.", "The remaining notes are on the crystal's structure and ground state.", "The magnetic order is undecided, since the lowest states are too close to rank with confidence."], "on_the_method": {"known_error": "We have no test on magnets or on bands as narrow as its electrons' and holes', whose masses depend strongly on the functional and the U, and whose real carriers often hop as small polarons."}}, "run_times": {"this_property": ["r²SCAN+U single point with band energies, 6 runs (26 atoms, 128 k-points, spin-polarised): from 19 s (bands at 1 k-point) to 1.7 min (bands at 320 k-points) on 16 vCPUs (AMD EPYC), summing to 6.1 min.", "BoltzTraP2, band interpolation and Boltzmann transport (26 atoms, 13 bands, 483 irreducible k-points): 9 s on 4 vCPUs (AMD EPYC).", "Together these used 98 vCPU-minutes."]}}